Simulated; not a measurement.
{"formula": "HfGa", "space_group": "I4_1/amd", "property": "relaxed structure and formation energy", "method": {"name": "r²SCAN", "program": "dft", "known_error": "On alloys and other crystals with few anions or none in our tests, it missed measured formation enthalpies by 0.05 eV per atom and volumes by 1.5% on average. Its competing phases and elements may have used any of our builds. Put on one zero, their energies agreed within 0.13 meV per atom in nine of ten, but about one magnetic run in fifty ended in another state."}, "notes": ["A learned potential took the relaxation's first steps, and DFT finished it. No distortion of lower symmetry was looked for, except any that an order of spins or orbitals brings, so the crystal may be unstable against one.", "The values with spin–orbit coupling rest on a further run, with no atom moved. All the others leave it out.", "The hull is built from a list of measured and predicted phases of these elements, in the same method. Most of those were relaxed by a learned potential and then loosely by DFT, which in a few left the potential's cell as it was.", "In our tests the cohesive energies of 22 transition metals missed by 0.4 eV per atom on average, and a compound carries its elements' errors in proportion.", "The states at the Fermi level are averaged over about 0.1 eV.", "The formation energy is relative to hcp Hf and α-Ga."], "structure": {"origin_choice": 2, "cell": {"a": 3.821, "c": 20.182}, "sites": [["Hf", "8e", 0, 0.25, 0.0727], ["Ga", "8e", 0, 0.25, 0.21]], "relaxed_in": "r²SCAN", "before_relaxation": {"source": "a calculated one from the Alexandria database", "space_group": "I4_1/amd", "origin_choice": 2, "cell": {"a": 3.845, "c": 20.289}, "sites": [["Hf", "8e", 0, 0.25, 0.0725], ["Ga", "8e", 0, 0.25, 0.2096]]}}, "values": {"formation_energy_eV_per_atom": -0.604, "energy_above_hull_meV_per_atom": 0, "cohesive_energy_eV_per_atom": 5.21, "band_gap_eV": 0.0, "states_at_fermi_level_per_eV_per_atom": 0.39, "unenhanced_sommerfeld_coefficient_mJ_per_K2_per_mol_of_atoms": 0.93, "density_g_per_cm3": 11.19, "volume_Å3_per_atom": 18.42, "magnetic_order": "none", "formation_energy_with_spin_orbit_eV_per_atom": -0.604, "band_gap_with_spin_orbit_eV": 0.0, "states_at_fermi_level_with_spin_orbit_per_eV_per_atom": 0.4, "dimensions_of_bonding": 3, "is_polar": false, "nearest_neighbours_Å": {"Ga–Ga": 2.5, "Hf–Ga": 2.77}, "neighbours": {"Hf": "7 Ga (1 at 2.77, 4 at 2.78 and 2 at 2.97 Å) and 6 Hf (4 at 3.43 and 2 at 3.50 Å)", "Ga": "2 Ga at 2.50 Å (100° apart) and 7 Hf (1 at 2.77, 4 at 2.78 and 2 at 2.97 Å)"}, "lowest_mixture_of_other_formulas": [{"formula": "Hf11Ga10", "space_group": "I4/mmm", "share_of_atoms": 0.808, "formation_energy_eV_per_atom": -0.565, "structure_is_from": "the Materials Project"}, {"formula": "Hf2Ga3", "space_group": "Fdd2", "share_of_atoms": 0.192, "formation_energy_eV_per_atom": -0.561, "structure_is_from": "the Materials Project"}], "energy_above_that_mixture_meV_per_atom": -40}, "measured": ["Measured on HfGa (Pbcm): volume 18.35 Å³/atom (diffraction)."], "notes_on_the_results": {"notes": ["Another structure of this formula, one built by analogy with a form of HfAl, in space group Cmcm, lies 1 meV per atom above the crystal, which counts as a tie, and has nearly the same volume.", "Another structure of this formula, a measured one (COD 1522450) in space group Pbcm, lies 29 meV per atom above the crystal.", "The relaxed crystal is itself among the listed phases, one built by analogy with a form of ZrGa.", "No lower state came from starting with parallel spins."]}, "run_times": {"relaxation_and_ground_state": ["The learned potential PET-MAD, first guess at the structure, which DFT may not use (8 atoms): 11 s on 4 vCPUs (AMD EPYC).", "r²SCAN single point, 5 runs (8 atoms): from 12 s (72 k-points, spin-polarised) to 21 s (675 k-points) on 4 vCPUs (Intel Xeon), summing to 80 s.", "r²SCAN relaxation (8 atoms, 256 k-points, 6 steps): 23 s on 4 vCPUs (Intel Xeon).", "r²SCAN single point with band energies (8 atoms, 288 k-points, bands at 157 k-points): 26 s on 4 vCPUs (Intel Xeon).", "r²SCAN single point with density of states (8 atoms, 144 k-points, 1,152-point k-mesh for the density of states): 23 s on 4 vCPUs (Intel Xeon).", "r²SCAN+SOC single point with density of states (8 atoms, 144 k-points, 1,152-point k-mesh for the density of states): 52 s on 16 vCPUs (Intel Xeon).", "Together these used 25 vCPU-minutes."]}}